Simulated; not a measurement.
{"formula": "CaLaPdSi2", "space_group": "C2/m", "property": "optical response and colour of a metal", "method": {"name": "r²SCAN", "program": "dft", "known_error": "In our tests on 21 metals, its reflectance near 633 nm missed the measured one by 4 percentage points in the median, but by 19 to 28 in copper, TiN and AuAl₂, and in an earlier test by 38 in VN."}, "notes": ["The spectrum is that of independent particles, without local fields or spin–orbit coupling. The free electrons' damping isn't calculated, but taken as 0.1 eV. The transitions between bands are smeared by 0.1 eV, and their lifetimes, which would smooth peaks and dips, are left out.", "A reflectance is a flat surface's at normal incidence, and the colour is that of its mirror reflection in daylight. They and ε are means over polarisations. The film is free-standing and has that mean ε, and the sunlight is AM1.5G. The sphere is far smaller than the wavelength, and a value for a range is a mean over photon energy.", "r²SCAN misplaces the f levels of La, so the transitions from or to them are unreliable.", "The lowest plasmon is taken as the first energy at which ε₁ rises through zero with an ε₂ under 2, or under 5 if that zero is sharp. The strongest peak of energy loss can lie far higher. Over 8 eV ε₁ often grazes zero, so the plasmon can be many eV wide, and another zero could have counted. Its energy hasn't been tested against measurement."], "values": {"unscreened_plasma_energy_of_free_electrons_eV": 2.67, "least_unscreened_plasma_energy_over_polarisations_eV": 2.07, "polarisation_of_plasmon_and_onset": "in the direction in which the crystal conducts best", "lowest_plasmon_eV": 13.34, "interband_onset_eV": null, "reflectance_percent": {"450 nm": 42, "550 nm": 42, "633 nm": 44, "650 nm": 44}, "permittivity_at_633_nm": {"ε1": 2.2, "ε2": 13}, "interband_ε2": {"0.5 eV": 32, "0.75 eV": 25, "1 eV": 21, "1.25 eV": 18, "1.5 eV": 19, "2 eV": 13, "3 eV": 9.5, "5 eV": 7.4}, "colour_CIELAB": {"L*": 71, "a*": 2, "b*": 1, "C*": 2}, "sunlight_absorbed_by_an_opaque_piece_percent": 52, "daylight_through_a_10_nm_film_percent": 35, "width_of_hyperbolic_range_eV": 0.0, "absorption_of_a_small_sphere_in_water_um2_per_um3": {"400 to 700 nm": 19, "700 to 1350 nm": 6.9}, "mean_interband_ε2_from_800_to_2500_nm": 22}, "structure": {"cell": {"a": 11.009, "b": 4.308, "c": 10.889, "beta": 117.06}, "sites": [["Ca", "4i", 0.0981, 0, 0.4006], ["La", "4i", 0.2899, 0, 0.8458], ["Pd", "4i", 0.4378, 0, 0.1849], ["Si", "4i", 0.041, 0, 0.9172], ["Si", "4i", 0.3951, 0, 0.3922]], "relaxed_in": "r²SCAN", "starting_structure": "a calculated one from the Open Quantum Materials Database"}, "ground_state": {"method": "r²SCAN", "program": "dft", "energy_above_hull_meV_per_atom": 25, "magnetic_order": "none"}, "notes_on_the_results": {"notes": ["The free electrons' plasma energy is 2.67 eV (3.2 along b, 2.6 at 25° from c and 2.1 at 52° from a). The plasmon is given for light polarised in the direction in which the crystal conducts best. That polarisation's ε₁ first rises through zero at 1.23 eV, but with an ε₂ of 16 that is too damped to count as a plasmon. The lowest zero that is sharp, or has little loss, is the plasmon at 13.34 eV.", "For light polarised in the direction in which the crystal conducts best, the ε₂ of the transitions between bands is already over 1 at 0.3 eV, the lowest energy that is looked at, so no onset is given. A clear window, in which it stays under 1 just above the plasmon, is looked for only where the plasmon lies under 5 eV.", "At 633 nm, depending on the polarisation, the reflectance runs from 43 to 46%, a contrast of 4 points by the unrounded values.", "The absorption of a small sphere of it in water has no strong, clear peak between 0.5 and 5 eV, but rises to 59 μm² per μm³ by 5 eV. The sphere's plasmon needs ε₁ near −3.5 and a small ε₂.", "From 0.38 eV to 1.22 eV, ε₁ is negative for one polarisation and positive for another, and that is the widest of several such stretches. But to count as hyperbolic it has to be larger in size than ε₂ in both, and no such range is 0.05 eV wide. Within that stretch it comes nearest at 0.50 eV, where ε is −22 + 44i along b and 10 + 21i nearly perpendicular to the bc plane."]}, "run_times": {"this_property": ["r²SCAN single point with independent-particle optics (10 atoms, 288 k-points, 144-point k-mesh for the optics, 157 bands, k·p interpolation between the k-points): 47 s on 16 vCPUs (AMD EPYC)."]}}